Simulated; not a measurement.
{"formula": "NiPt6Cu2", "space_group": "Fmmm", "property": "magnetocrystalline anisotropy and orbital moments", "method": {"name": "r²SCAN with spin–orbit coupling, in the projected form, by second variation, summed by tetrahedra", "program": "dft", "known_error": "On 20 ferromagnetic metals in our tests, given their measured structures and orders, it had the measured easy direction for 16 and the anisotropy constant within a factor of two for 10, but another order can reverse its sign. r²SCAN has no unique form for spins that can tilt. On 60 random magnets with small cells, in the DFT code but with smearing, older PAW data and coarser k-meshes, the spin–orbit part in its multicollinear form, which we trust less, differed from the projected form's by a median of 21%, and had the other sign for 6. In the projected form, second variation came within 10% of self-consistent runs for 56 of the 58 of those that had both."}, "notes": ["With so heavy an element, second variation can be a third off a self-consistent result.", "The anisotropy is for 0 K, and includes the dipolar energy. We haven't tested the orbital moments against measurements.", "An element's sites are numbered as they come in the structure.", "The remaining notes are on the crystal's structure and ground state.", "r²SCAN can give a metal moments that are too large, or that the real one lacks, and can choose the wrong order."], "structure": {"cell": {"a": 3.879, "b": 11.196, "c": 11.61}, "sites": [["Ni", "4a", 0, 0, 0], ["Pt", "8h", 0, 0.3425, 0], ["Pt", "16m", 0, 0.1589, 0.1661], ["Cu", "8i", 0, 0, 0.3321]], "relaxed_in": "r²SCAN", "starting_structure": "a calculated one from the Alexandria database"}, "values": {"anisotropy_constant_MJ_per_m3": 1.6, "anisotropy_energy_meV_per_magnetic_atom": 1.3, "easy_axis": "c", "hard_axis": "b", "direction_is_clear_of_the_k_point_error": true, "orbital_moments_μB": {"spins along c": {"Ni": -0.023, "Pt1": 0.056, "Pt2": 0.02}, "spins along a": {"Ni": -0.005, "Pt1": 0.041, "Pt2": 0.031}}}, "ground_state": {"method": "r²SCAN", "program": "dft", "energy_above_hull_meV_per_atom": 34, "magnetic_order": "antiferromagnetic"}, "notes_on_the_results": {"notes": ["In the calculated order, spins are parallel out to 3.88 Å, and opposed in all of the Ni–Ni pairs at 5.92 Å and in none at 6.12 Å. The real crystal's pattern can be another.", "Spin–orbit coupling is added to the collinear state by second variation. In r²SCAN the spin moments within atomic spheres are Ni ±1.15, Pt1 ±0.12, Pt2 ±0.07 μB.", "The easiest direction is c. Spins along a cost 1.26 meV per magnetic atom more, and along b, the hardest, 1.83. The barrier between the first two is K = 1.60 MJ/m³, to within about 0.06 from the k-points and how they are summed.", "In meV per magnetic atom, the energy along a less that along c is made of +1.28 from spin–orbit coupling in second variation with smearing, −0.02 from removing the smearing and +0.00 from the dipolar fields between the atoms (without a sample's shape). Half the change in each element's spin–orbit energy is Ni −0.52, Pt +1.69, Cu −0.02. That splits what two elements cause together equally between them, and would add up to the first part if second order were exact.", "Orbital moments are means over a site's atoms, projected on orthogonalised (Löwdin) atomic orbitals, in second variation, and positive where parallel to the atom's spin.", "The dipolar part is summed over the spin density of the run without spin–orbit coupling. It leaves out each atom's field on itself, taking an atom to be all the points that lie nearest to it.", "In its projected form, r²SCAN sees the spin density only along the direction that is being tested, so a tilt of the spins away from that direction has no exchange field.", "The finest k-mesh has 5,184 points. The directions' energies are summed on it by tetrahedra, which have no smearing but converge more slowly with the k-mesh. The density, the spin and orbital moments and the elements' shares have a Gaussian smearing of 0.1 eV. The PAW data and the cutoff, of 627 eV, are the defaults of the DFT code."]}, "run_times": {"this_property": ["r²SCAN single point (18 atoms, 192 k-points, spin-polarised): 21 s on 16 vCPUs (Intel Xeon).", "NumPy and SciPy, dipolar sum over the spin density: 6 s on 16 vCPUs (Intel Xeon).", "r²SCAN single point with force-theorem magnetic anisotropy, continued from the converged state, 3 runs (18 atoms, 192 k-points, spin-polarised): from 97 s to 14 min (5,184-point k-mesh for the non-self-consistent bands) on 16 vCPUs (Intel Xeon), summing to 22 min.", "Together these used 6.0 vCPU-hours."]}}